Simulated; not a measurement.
{"material": "amorphous SiO₂/largely crystalline HfO₂ with an oxide layer of 75% Ho and 25% Nb", "family": "dipole layers between amorphous silica and largely crystalline hafnia", "design": {"dopant": "Nb", "codopant": "Ho", "share": 75}, "added_cations_1e14_per_cm2": {"Ho": 5.44, "Nb": 1.81}, "method": "Learned potentials made this structure. NEP89 quenched the two films, and PET-MAD relaxed them, and then, with every mass set to 25 u, melted the middle of the stack at 5000 K, held it at 3200 K for 4.5 ps, cooled it to 1400 K in 9 ps and then to 100 K, and relaxed it. r²SCAN in our DFT code at 500 eV (PAW, Γ point, dipole correction) then relaxed it for up to 12 steps, towards 0.12 eV/Å. Atoms tagged 0 stayed where the potentials put them, and those tagged 2 moved as one body. The undoped stacks' and crystalline oxides' values were calculated beforehand in our DFT code, with the same PAW files. A threshold shift is the vacuum step of a blank, which is the same stack with a layer of HfO₂, less this stack's. The learned potential is poor for open 4f shells, so it melted Y in place of Ho, and only the DFT relaxation tells the two apart. There Ho is trivalent, with its 4f electrons held in the core, so their levels are left out of the gap.", "check_against_measurements": "This method missed its check: for six elements, differences between mean shifts were 0.32 V off, where 0.25 was allowed and predicting no change gives 0.44. That supports a large change's direction, and not its size. The other quantities are unchecked. No measured shift was compared for Ho. No measured shift was compared for Nb.", "limits": "There is no silicon channel, gate metal or fixed charge, and the layer was put at the interface by hand. The potentials have no explicit long-range electrostatics. PET-MAD's energies favour large dipoles more than r²SCAN's do, so it probably exaggerates differences between layers. The slab's free faces can set its gap. The melt's height is fixed by an assumed volume for each oxide, which the added thickness mostly repeats.", "note": "This is one small glass. Its step scatters from glass to glass by 0.6 to 1.2 V, depending on the layer, so only the mean of many is a prediction. A state's shares are as our DFT code divides it among the atoms, and another division would give other shares.", "caution": "Some of these results are doubtful; see the notes after them.", "zero_of_the_shifts": "The blank only adds HfO₂ to HfO₂, which should shift nothing, yet its vacuum step lies 0.26 ± 0.05 V from that of the stack with no layer, for an unknown cause. So the zero of these shifts is unsure by about that much, and those from the blank were mostly more negative than the measured ones.", "threshold_shift_of_all_cells_V": {"mean": -0.393, "standard_error": 0.077, "cells": 127, "mean_from_the_stack_with_no_layer": -0.137}, "r2SCAN": {"vacuum_step_hafnia_less_silica_eV": 0.872, "slab_gap_eV": 3.157, "highest_filled_state_shares": {"O": 0.95, "Si": 0.0, "Hf": 0.04, "Ho": 0.0, "Nb": 0.0}, "lowest_empty_state_shares": {"O": 0.55, "Si": 0.19, "Hf": 0.03, "Ho": 0.01, "Nb": 0.22}, "threshold_shift_V": -2.499, "largest_force_left_eV_per_angstrom": 0.083, "dopants": {"Ho": {"effective_coordination_number": 5.61, "oxygen_bond_angstrom": 2.256, "share_of_its_oxygens_on_Si": 0.07, "share_of_its_oxygens_on_Hf": 0.86}, "Nb": {"effective_coordination_number": 4.65, "oxygen_bond_angstrom": 1.926, "share_of_its_oxygens_on_Si": 0.1, "share_of_its_oxygens_on_Hf": 0.6}}, "Si_O_Si_bridges": 46, "oxygens_on_one_Si": 4, "O_O_bonds": 0}, "structure_from_the_learned_potentials": {"cell_angstrom": [10.5, 10.5, 30.0], "elements": "O O O Si O Si Si Si O O O O O O Si O Si Si O O O O O O Si O Si O O Si Si Si O Si O O O Si Si O O O O O O O O Si O O O Si O Si O O O O O O Si O Si O Si O Si O Si O Si O O O O O O O Hf O O O O O O Hf Hf Hf O Hf O Hf O O Hf O O O O O O O O O O Hf O O Hf O O O O Hf O Hf Hf O O O O Hf O Hf O O Hf O O O Hf Hf O O Hf Hf Hf Hf O Hf Hf O O Hf Ho O O Ho O O O Ho Nb Ho O O O O Ho Nb O O O O O Ho", "tags": "1010001111111110011110001100010101011111001110111010111000000010011100001121121121221222111112221212112112221122111122222121122111112122222122211111111111111111111111", "positions_angstrom": [[5.517, 7.64, 11.784], [4.009, 0.845, 6.089], [2.099, 1.565, 12.383], [4.506, 9.771, 6.204], [3.148, 3.468, 6.556], [2.521, 4.906, 7.153], [3.282, 4.884, 10.067], [9.344, 2.946, 9.59], [7.119, 2.018, 12.853], [9.882, 5.725, 11.173], [0.729, 2.362, 18.298], [8.472, 9.008, 14.757], [2.014, 5.648, 10.675], [8.279, 7.224, 12.661], [5.731, 2.928, 12.677], [4.399, 2.02, 8.449], [7.486, 9.611, 6.395], [4.078, 2.054, 10.057], [4.715, 2.566, 13.904], [3.292, 0.64, 10.397], [7.187, 9.566, 12.535], [7.993, 0.663, 6.254], [10.472, 0.589, 6.638], [8.596, 8.468, 5.981], [5.755, 9.337, 11.804], [7.306, 6.039, 10.561], [9.773, 7.464, 6.537], [3.448, 8.718, 5.493], [9.188, 4.302, 8.666], [3.016, 0.214, 11.942], [3.411, 1.947, 7.152], [8.626, 6.764, 11.134], [0.634, 7.739, 5.647], [0.812, 2.461, 11.802], [2.069, 1.305, 7.81], [10.011, 9.125, 12.64], [1.11, 6.899, 12.723], [8.486, 8.772, 13.184], [0.874, 5.553, 11.794], [8.432, 3.129, 10.93], [2.666, 6.396, 6.445], [0.243, 10.16, 9.034], [8.929, 8.136, 10.268], [3.061, 3.31, 10.334], [1.061, 4.019, 12.463], [9.349, 5.873, 6.464], [5.848, 9.732, 10.218], [0.878, 8.426, 12.128], [0.937, 8.245, 10.522], [8.902, 1.745, 8.532], [5.216, 2.357, 11.176], [9.834, 4.478, 7.178], [4.674, 5.454, 10.656], [8.576, 2.587, 12.48], [0.373, 2.696, 10.226], [1.863, 9.152, 7.333], [10.144, 7.732, 8.114], [6.03, 9.548, 5.622], [9.42, 3.087, 6.372], [0.948, 4.583, 7.327], [9.185, 1.55, 6.932], [3.348, 5.159, 8.51], [5.791, 6.593, 10.501], [7.209, 9.273, 7.958], [2.166, 7.961, 6.218], [2.617, 7.271, 17.074], [10.28, 8.626, 9.443], [8.995, 3.462, 13.803], [1.078, 0.036, 7.694], [4.611, 9.432, 7.802], [5.838, 8.989, 8.756], [5.655, 7.423, 9.145], [1.214, 10.095, 15.895], [4.019, 9.569, 16.456], [1.648, 4.321, 24.455], [5.335, 4.494, 16.794], [5.52, 7.752, 20.841], [4.087, 0.812, 24.505], [9.913, 9.099, 16.283], [0.656, 7.664, 15.355], [1.683, 2.574, 22.498], [6.518, 0.414, 16.126], [1.647, 0.821, 24.451], [6.9, 7.815, 24.456], [7.974, 0.465, 19.645], [5.525, 4.315, 22.982], [0.276, 4.318, 22.979], [8.193, 6.064, 24.079], [2.297, 4.82, 16.429], [6.764, 2.447, 20.225], [3.79, 5.467, 14.318], [9.4, 7.504, 18.997], [9.34, 7.112, 16.944], [4.09, 4.314, 24.506], [5.524, 0.813, 22.983], [9.337, 0.817, 24.507], [3.303, 2.125, 16.338], [1.685, 9.566, 22.497], [0.399, 0.776, 20.818], [9.34, 4.316, 24.505], [5.623, 9.549, 18.69], [7.843, 5.93, 18.84], [9.656, 2.569, 22.689], [2.432, 10.448, 18.594], [5.093, 7.163, 17.597], [8.191, 9.564, 24.081], [9.661, 9.569, 22.692], [4.408, 2.564, 22.692], [6.704, 9.592, 20.347], [2.753, 8.187, 19.91], [6.935, 6.066, 22.496], [9.659, 6.066, 22.686], [6.739, 6.477, 15.277], [7.795, 0.756, 17.615], [0.255, 7.824, 20.744], [5.46, 6.258, 13.808], [8.19, 2.566, 24.082], [4.409, 9.563, 22.689], [6.936, 9.56, 22.498], [6.899, 4.318, 24.452], [1.649, 7.815, 24.449], [1.729, 1.171, 17.045], [1.686, 6.063, 22.493], [0.744, 6.162, 16.698], [7.763, 2.982, 16.326], [4.41, 6.064, 22.689], [0.274, 0.819, 22.982], [3.529, 5.252, 19.05], [5.712, 0.821, 20.929], [8.604, 3.032, 19.817], [1.238, 9.535, 20.087], [10.48, 2.631, 20.081], [9.341, 7.814, 24.502], [6.261, 2.085, 18.338], [0.276, 7.815, 22.977], [5.528, 7.813, 22.982], [2.94, 6.063, 24.078], [2.939, 2.565, 24.08], [4.089, 7.813, 24.506], [6.699, 6.228, 20.442], [2.941, 9.562, 24.08], [6.933, 2.564, 22.499], [6.896, 0.814, 24.452], [3.834, 8.83, 18.295], [1.877, 6.101, 20.301], [4.829, 8.103, 14.349], [5.972, 4.326, 20.741], [6.182, 8.731, 16.089], [0.064, 9.111, 18.42], [2.127, 9.428, 12.509], [0.559, 4.334, 20.859], [7.638, 5.252, 16.795], [3.92, 5.629, 17.339], [5.468, 2.276, 16.242], [9.983, 1.71, 12.404], [4.509, 10.214, 12.443], [8.13, 9.25, 17.454], [8.007, 7.949, 20.377], [2.744, 8.527, 15.138], [9.554, 2.862, 15.551], [9.494, 1.0, 16.483], [0.436, 6.148, 18.664], [0.885, 2.435, 15.304], [9.865, 4.58, 16.234], [6.082, 4.503, 12.79], [2.769, 3.524, 14.659]]}, "structure_after_r2SCAN": {"cell_angstrom": [10.5, 10.5, 30.0], "elements": "O O O Si O Si Si Si O O O O O O Si O Si Si O O O O O O Si O Si O O Si Si Si O Si O O O Si Si O O O O O O O O Si O O O Si O Si O O O O O O Si O Si O Si O Si O Si O Si O O O O O O O Hf O O O O O O Hf Hf Hf O Hf O Hf O O Hf O O O O O O O O O O Hf O O Hf O O O O Hf O Hf Hf O O O O Hf O Hf O O Hf O O O Hf Hf O O Hf Hf Hf Hf O Hf Hf O O Hf Ho O O Ho O O O Ho Nb Ho O O O O Ho Nb O O O O O Ho", "tags": "1010001111111110011110001100010101011111001110111010111000000010011100001121121121221222111112221212112112221122111122222121122111112122222122211111111111111111111111", "positions_angstrom": [[5.506, 7.674, 11.753], [4.009, 0.845, 6.089], [2.032, 1.543, 12.349], [4.506, 9.771, 6.204], [3.148, 3.468, 6.556], [2.521, 4.906, 7.153], [3.241, 4.889, 10.068], [9.322, 2.948, 9.598], [7.054, 2.068, 12.843], [9.836, 5.708, 11.158], [0.626, 2.381, 18.036], [8.397, 9.069, 14.663], [1.933, 5.618, 10.618], [8.254, 7.239, 12.631], [5.684, 2.991, 12.618], [4.399, 2.02, 8.449], [7.486, 9.611, 6.395], [4.062, 2.063, 10.05], [4.608, 2.622, 13.774], [3.263, 0.659, 10.377], [7.194, 9.602, 12.42], [7.993, 0.663, 6.254], [10.472, 0.589, 6.638], [8.596, 8.468, 5.981], [5.732, 9.366, 11.779], [7.27, 6.027, 10.549], [9.773, 7.464, 6.537], [3.448, 8.718, 5.493], [9.188, 4.302, 8.666], [2.985, 0.224, 11.923], [3.411, 1.947, 7.152], [8.589, 6.752, 11.121], [0.634, 7.739, 5.647], [0.744, 2.45, 11.825], [2.069, 1.305, 7.81], [9.989, 9.132, 12.558], [1.093, 6.888, 12.676], [8.458, 8.798, 13.114], [0.827, 5.538, 11.774], [8.381, 3.134, 10.902], [2.666, 6.396, 6.445], [0.243, 10.16, 9.034], [8.908, 8.12, 10.24], [3.041, 3.313, 10.32], [1.025, 4.015, 12.45], [9.349, 5.873, 6.464], [5.813, 9.757, 10.187], [0.862, 8.416, 12.099], [0.938, 8.23, 10.487], [8.902, 1.745, 8.532], [5.235, 2.393, 11.104], [9.834, 4.478, 7.178], [4.601, 5.509, 10.666], [8.514, 2.627, 12.471], [0.338, 2.69, 10.234], [1.863, 9.152, 7.333], [10.144, 7.732, 8.114], [6.03, 9.548, 5.622], [9.42, 3.087, 6.372], [0.948, 4.583, 7.327], [9.185, 1.55, 6.932], [3.348, 5.159, 8.51], [5.763, 6.6, 10.509], [7.209, 9.273, 7.958], [2.166, 7.961, 6.218], [2.529, 7.288, 16.914], [10.264, 8.625, 9.447], [8.954, 3.539, 13.739], [1.078, 0.036, 7.694], [4.611, 9.432, 7.802], [5.838, 8.989, 8.756], [5.655, 7.423, 9.145], [1.158, 10.121, 15.732], [3.881, 9.598, 16.335], [1.36, 4.351, 24.167], [5.253, 4.517, 16.606], [5.262, 7.801, 20.537], [3.799, 0.842, 24.217], [9.843, 9.146, 16.153], [0.57, 7.701, 15.198], [1.395, 2.604, 22.211], [6.437, 0.441, 15.948], [1.359, 0.851, 24.164], [6.612, 7.846, 24.168], [7.796, 0.499, 19.479], [5.237, 4.345, 22.694], [-0.012, 4.348, 22.692], [7.905, 6.094, 23.792], [2.178, 4.835, 16.301], [6.589, 2.467, 19.988], [3.706, 5.535, 14.297], [9.216, 7.544, 18.804], [9.207, 7.13, 16.74], [3.802, 4.344, 24.218], [5.236, 0.843, 22.695], [9.049, 0.847, 24.22], [3.26, 2.161, 16.194], [1.397, 9.596, 22.21], [0.164, 0.798, 20.535], [9.052, 4.346, 24.217], [5.528, 9.55, 18.383], [7.726, 5.94, 18.645], [9.368, 2.599, 22.402], [2.332, 10.467, 18.471], [4.982, 7.158, 17.491], [7.903, 9.594, 23.793], [9.373, 9.599, 22.404], [4.12, 2.594, 22.404], [6.509, 9.626, 20.11], [2.551, 8.172, 19.727], [6.647, 6.096, 22.208], [9.371, 6.096, 22.398], [6.675, 6.554, 15.213], [7.688, 0.826, 17.456], [0.031, 7.854, 20.502], [5.379, 6.324, 13.789], [7.902, 2.596, 23.795], [4.121, 9.593, 22.402], [6.648, 9.59, 22.211], [6.611, 4.348, 24.164], [1.361, 7.845, 24.161], [1.722, 1.159, 16.898], [1.398, 6.093, 22.205], [0.632, 6.195, 16.543], [7.694, 2.993, 16.186], [4.122, 6.094, 22.402], [-0.014, 0.85, 22.694], [3.399, 5.26, 18.888], [5.466, 0.847, 20.628], [8.435, 2.994, 19.39], [1.077, 9.556, 19.912], [10.306, 2.654, 19.798], [9.053, 7.844, 24.214], [6.086, 2.089, 18.109], [-0.012, 7.845, 22.689], [5.24, 7.843, 22.695], [2.652, 6.093, 23.79], [2.651, 2.595, 23.793], [3.801, 7.843, 24.218], [6.448, 6.271, 20.146], [2.653, 9.592, 23.792], [6.645, 2.594, 22.212], [6.608, 0.845, 24.164], [3.699, 8.822, 18.161], [1.698, 6.11, 20.076], [4.762, 8.16, 14.252], [5.788, 4.347, 20.444], [6.09, 8.785, 16.077], [-0.04, 9.121, 18.206], [2.119, 9.413, 12.462], [0.31, 4.379, 20.569], [7.605, 5.261, 16.634], [3.826, 5.624, 17.181], [5.414, 2.308, 16.039], [9.901, 1.709, 12.392], [4.491, 10.252, 12.4], [8.038, 9.294, 17.324], [7.778, 7.967, 20.15], [2.665, 8.529, 15.028], [9.527, 2.859, 15.491], [9.41, 1.003, 16.311], [0.289, 6.2, 18.471], [0.831, 2.444, 15.104], [9.808, 4.585, 16.163], [6.031, 4.563, 12.721], [2.7, 3.563, 14.592]]}, "notes_on_the_results": {"known_limit": "Where our DFT code holds a lanthanide's 4f shell in the core, it uses pslibrary's PAW files with an added f projector. That projector was set by agreement with VASP, so a repeat in VASP isn't wholly independent. "}, "run_times": ["melt and quench of 2 cells with the learned potential PET-MAD, 64 runs (166 atoms): 2,017 to 4,886 s each on 4 vCPUs (AMD EPYC, Intel Xeon).", "r²SCAN relaxation in our DFT code, 128 runs (166 atoms): 128 to 1,450 s each on 16 vCPUs (AMD EPYC, Intel Xeon).", "HSE06 single point in our DFT code, 4 runs (166 atoms): 413 to 630 s each on 16 vCPUs (AMD EPYC)."]}